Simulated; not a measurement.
{"formula": "Mg2B2O5", "space_group": "P-1", "property": "band gap", "method": {"name": "HSE06, without phonons or spin–orbit coupling, but for the values that name the coupling", "program": "dft"}, "notes": ["HSE06's band edges were sought on its k-mesh, at points where the ground state's bands lie at or near their edges, and where its own levels pointed to a narrower gap. So a place that symmetry doesn't fix is usually taken from those bands, and is only rough.", "Coordinates of k are in the reciprocal axes of the conventional cell."], "structure": {"cell": {"a": 3.111, "b": 6.161, "c": 9.203, "alpha": 104.43, "beta": 90.28, "gamma": 92.09}, "sites": [["Mg", "2i", 0.2314, 0.2098, 0.3543], ["Mg", "2i", 0.2655, 0.6271, 0.8973], ["B", "2i", 0.1642, 0.1205, 0.8308], ["B", "2i", 0.1996, 0.6817, 0.3569], ["O", "2i", 0.0631, 0.8618, 0.3001], ["O", "2i", 0.2356, 0.3042, 0.9466], ["O", "2i", 0.2419, 0.4776, 0.2583], ["O", "2i", 0.2706, 0.7248, 0.5053], ["O", "2i", 0.277, 0.9069, 0.8197]], "relaxed_in": "r²SCAN", "starting_structure": "a measured one from the Crystallography Open Database"}, "values": {"band_gap_eV": 7.17, "gap_type": "indirect", "valence_top_at": "near k = (0.3, −0.16, 0.19)", "conduction_bottom_at": "Γ", "least_direct_gap_eV": 7.27, "least_direct_gap_at": "Γ", "band_gap_with_spin_orbit_eV": 7.17}, "ground_state": {"method": "r²SCAN", "program": "dft", "energy_above_hull_meV_per_atom": 0, "band_gap_eV": 6.04, "magnetic_order": "none"}, "notes_on_the_results": {"notes": ["Spin–orbit coupling doesn't change the gap in r²SCAN on this structure, and so is taken not to change HSE06's."], "on_the_method": {"known_error": "In our tests on 19 crystals other than halides to which it gave over 6 eV, HSE06 missed the measured gap, mostly an edge of absorption, by 0.65 eV on average, and was usually too narrow."}}, "run_times": {"this_property": ["HSE06 single point with band energies (18 atoms, 30 k-points, bands at 1 k-point): 23 s on 16 vCPUs (AMD EPYC).", "r²SCAN+SOC single point with band energies (18 atoms, 60 k-points, with a search for the band edges): 2.3 min on 16 vCPUs (AMD EPYC).", "Together these used 42 vCPU-minutes.", "Of these, the runs added for a study of the band edges with spin–orbit coupling used 36 vCPU-minutes."]}}